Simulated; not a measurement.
{"step": "SiFI3* → SiI3* + F*", "face": "Mo₅Si₃(110)", "about": "Part of a network of reactions for the thermal atomic layer deposition of Mo5Si3 on itself. The slab was cut from the crystal at rev-vdW-DF2's lattice (a = 9.661, c = 4.905 Å), and is 6.8 Å thick, with its lowest 39% of atoms held and Si outermost. In rev-vdW-DF2 it had the lowest surface energy of 18 endings of 3 low-index faces that aren't polar, each in its smallest cell, at chemical potentials midway between those of the film's equilibria with its two neighbouring solids. In rev-vdW-DF2's tests of this slab with Cl, CO and an adatom, a finer k-mesh than the energies' moved an energy of adsorption by up to 0.01 eV (0.7%), a wider cell (where the site was the same) by 0.010 eV (0.5%), and more held layers by 0.11 eV (5.8%), where the percentages are of those energies' mean size.", "method": "Plane-wave PAW DFT in our DFT code. rev-vdW-DF2 made the structures and vibrations, from starts that learned potentials proposed, and r²SCAN+rVV10, optB88-vdW and RPBE are single points on those structures. optB88-vdW is close kin to rev-vdW-DF2, so their agreement shows little, and RPBE has no dispersion, so it binds large fragments too weakly. A star marks what is adsorbed. Each fragment is alone in its cell on a clean face, where a film that grows is crowded and rough. Energies are electronic, with no zero-point energy unless they say so. The slab is Mo30Si24, with its lowest 21 atoms held, in a cell of 1.01 nm² by 25 Å, with a dipole correction. Its k-mesh is 2×2 shifted for structures and 3×3 for energies, which are extrapolated from a Gaussian smearing of 0.2 eV. Each energy had a search for lower electronic states. rev-vdW-DF2's also tested for a magnet, and the other methods have spin only where it found one. Wavenumbers are with the slab held still, so by the reduced mass the stretch of a bond to one of its atoms is too low, by up to about half where that atom is much the lighter. Reactants and products are each at their lowest found, and apart, from runs that aren't among those timed here. For a metal complex that any cycle doses, a whole silane, H2, O2, O3 and N2O, that is only among the forms in which it lands from the gas. Free molecules and solids were relaxed in rev-vdW-DF2 too, in cells and meshes of their own, and each method has one cutoff for them and the slab. Atoms count as bonded within 1.22 times the sum of their covalent radii plus 0.1 Å, and hollows of different stacking aren't told apart.", "search": "The learned potential PET-MAD began 36 scans and 80 guesses with the bonds half made, and refined the lowest. Another learned potential climbed from 32 copies of the lowest tops. DFT tried 4 of the lowest paths, and a lower one may exist. Moves between sites and conformers are taken to be faster than the step. One calculator jumped between all these structures, which is the likely cause of any warning on its trajectory's energy.", "known_errors": ["Against 15 barriers of small molecules on Ru, Rh, Ir and NiAl, derived from measurements (three are those of functionals that match molecular beams, one of them RPBE), the mean absolute error was 0.41 eV (46% of the mean size) in rev-vdW-DF2, 0.50 (55%) in r²SCAN+rVV10, 0.35 (39%) in optB88-vdW and 0.16 (18%) in RPBE. On average rev-vdW-DF2 put the 7 from the gas 0.56 eV (77%) too low, the 5 splittings on the surface 0.29 eV (31%) too low and the 3 recombinations 0.28 eV (22%) too high. In rev-vdW-DF2, 29 differences between them of over 0.2 eV (0.87 on average) were 58% off, and 86% had the right sign. So rev-vdW-DF2 missed our pass mark (0.2 eV and 25%, with differences under 50% off and 85% right in sign). RPBE met it. Trends between faces are barely tested. No measured case had a halogen, a precursor or a large ligand, or was on Mo or a silicide.", "A random 162 steps were searched again on PET-MAD alone, about three times as hard and from another seed. In rev-vdW-DF2 its top was over 0.1 eV lower (about 14% of a typical barrier) in 24, and that much higher in 11. Only 10 of the lower ones were converged saddles that lead to the products, and those were at most 0.5 eV lower.", "As a test of the program alone, VASP made r²SCAN+rVV10 single points on the same structures for 1099 steps of smaller fragments without spin. Its barriers differed from our DFT code's by a mean 0.004 eV (0.6% of their mean size), and by at most 0.03."], "outcome": "On the lowest proposed path DFT couldn't converge this step's saddle, so the barrier is only an estimate, which may be too high or too low. The top is no stationary point: DFT relaxed it with its reacting coordinates held where PET-MAD's path was highest, and with springs on any other bond within the adsorbate that was about to part. ", "reaction_energy_eV": {"rev-vdW-DF2": -1.17, "r²SCAN+rVV10": -1.0, "optB88-vdW": -1.04, "RPBE": -0.54, "range": "0.63 eV, 67% of their mean size (0.17 eV without RPBE)", "signs": "agree"}, "in_rev-vdW-DF2": {"apart": {"SiFI3*": "I to 2 Mo", "F*": "F to 1 Si", "SiI3*": "I to 2 Mo (×2); Si to 1 Si"}, "at_the_top": {"bonds_to_the_slab_Å": {"I4–Mo(s)": [2.81, 2.85]}, "own_bonds_Å": {"F1–Si2": 1.61, "Si2–I3": 2.47, "Si2–I4": 2.72, "Si2–I5": 2.47}, "bader_charge_e": -0.12, "bader_charges_e": {"F1": -0.85, "Si2": 1.71, "I3": -0.38, "I4": -0.23, "I5": -0.37}, "work_function_eV": {"clean": 4.92, "with_it": 4.64}, "d_band_centre_of_the_bonded_atoms_when_clean_eV": -0.32, "largest_move_of_a_slab_atom_Å": 0.13, "wavenumbers_cm-1": "8 9 23 27 32 59 73 82 91 119 161 177 328 388 828", "structure_Å": "F1 0.00 0.00 4.64; Si2 0.87 0.11 3.29; I3 2.74 1.66 3.71; I4 -0.91 1.22 1.56; I5 1.63 -2.16 2.66; Mo(s) 0.25 1.97 -0.89; Mo(s) -1.62 -0.04 -0.89"}}, "notes": ["SiFI3* is taken as it lands from the gas, with no full bond from its Si to the slab. A form with one may be much lower, and may be the one in which it lands on another face.", "Past the top further bonds part, to give F* + 3 I* + Si*, so the path doesn't end at the equation's products, and any backward rate follows only from detailed balance.", "In RPBE the reactant lies above the free molecule at this structure, so that method's rates here mean little."], "run_times": ["a search for a fragment's poses with the learned potential PET-MAD (59 atoms): 495 s on 16 vCPUs (AMD EPYC).", "a search for a step's saddles with the learned potential PET-MAD (59 atoms): 3,112 s on 16 vCPUs (AMD EPYC).", "rev-vdW-DF2 search for a saddle and its ends in our DFT code, with the learned potential PET-MAD choosing the steps (59 atoms): 2,651 s on 16 vCPUs (AMD EPYC).", "rev-vdW-DF2 relaxation of a slab in our DFT code (54 atoms): 20 s on 16 vCPUs (AMD EPYC).", "rev-vdW-DF2 single point on a slab in our DFT code, with a search for lower electronic states, 3 runs (54 to 59 atoms): 17 to 288 s each on 16 vCPUs (AMD EPYC, Intel Xeon).", "r²SCAN+rVV10 single point on a slab in our DFT code, with a search for lower electronic states, 2 runs (54 to 59 atoms): 51 to 106 s each on 16 vCPUs (AMD EPYC).", "optB88-vdW single point on a slab in our DFT code, with a search for lower electronic states, 2 runs (54 to 59 atoms): 41 to 142 s each on 16 vCPUs (Intel Xeon).", "RPBE single point on a slab in our DFT code, with a search for lower electronic states, 2 runs (54 to 59 atoms): 41 to 68 s each on 16 vCPUs (Intel Xeon).", "searches for saddles and their ends with a learned potential, and not DFT (59 atoms): 8 s on one shared H100.", "rev-vdW-DF2 force constants of an adsorbate by finite differences in our DFT code (59 atoms): 287 s on 16 vCPUs (AMD EPYC)."]}